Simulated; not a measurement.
{"formula": "NaBa2CeSe4", "space_group": "P2/m", "property": "refractive index and optical absorption", "method": {"name": "r²SCAN+rVV10 by independent particles, moved to HSE06's gap, without excitons, local fields, phonons or spin–orbit coupling", "program": "dft", "known_error": "We have no test on magnets, and in our tests on 54 other crystals with direct gaps over 1.2 eV, it missed the refractive index measured below the gap by 3% on average."}, "notes": ["Spin–orbit coupling, which is left out, splits a partly filled f shell, and may change the gap and this spectrum markedly.", "The onsets share the error of HSE06's gap. We have no test on such magnets, and in our tests on 44 magnetic insulators of 3d metals HSE06 missed the measured gap by 0.7 eV on average.", "The remaining notes are on the crystal's structure and ground state.", "r²SCAN leaves the 4f electron of trivalent Ce at the Fermi level, which can make an insulator a metal. A partly filled 4f shell has several states in r²SCAN, and a calculation can end in one that is up to 0.1 eV per atom above the lowest.", "Beside the open 4f shell of trivalent Ce, Eu or Yb, the gap in r²SCAN+rVV10 usually opens at the 4f levels, and was 4 to 8 times too narrow in our tests on five oxides.", "r²SCAN+rVV10 can choose the wrong magnetic order, or give one to a crystal that really has none."], "caution": "Some of these results are doubtful; see the notes after them.", "structure": {"cell": {"a": 7.719, "b": 4.493, "c": 7.689, "beta": 108.92}, "sites": [["Na", "1a", 0, 0, 0], ["Ba", "1e", 0.5, 0.5, 0], ["Ba", "1g", 0.5, 0, 0.5], ["Ce", "1f", 0, 0.5, 0.5], ["Se", "2m", 0.2246, 0, 0.7368], ["Se", "2n", 0.2296, 0.5, 0.2549]], "relaxed_in": "r²SCAN+rVV10", "starting_structure": "a calculated one from the Alexandria database"}, "values": {"refractive_index_at_long_wavelengths": 2.17, "electronic_permittivity": 4.72, "refractive_index_at_589_nm": 2.27, "refractive_index_at_589_nm_by_polarisation": {"at 42° from c": 2.23, "along b": 2.26, "at 23° from a": 2.32}, "birefringence_at_long_wavelengths": 0.071, "birefringence_at_589_nm": 0.092, "abbe_number": null, "onset_of_direct_absorption_at_1_per_μm_eV": 3.7, "onset_above_band_gap_eV": 1.6, "onset_of_direct_absorption_at_10_per_μm_eV": 4.03, "direct_absorption_at_589_nm_per_μm": 0.013, "efficiency_of_an_ideal_solar_cell_0.5_μm_thick_by_direct_absorption_percent": 4.4}, "ground_state": {"method": "r²SCAN+rVV10", "program": "dft", "energy_above_hull_meV_per_atom": 53, "magnetic_order": "ferromagnetic", "kind_of_order_is_decided_in_this_method": false}, "notes_on_the_results": {"notes": ["Every transition is moved up by 1.46 eV, which makes the least direct gap 2.10 eV, as in HSE06. That is also its band gap.", "The transition across r²SCAN+rVV10's least direct gap, at Γ, is forbidden or nearly so: its Kane energy 2|p|²/m is under 0.01 eV. The first transition at that point whose mean Kane energy is 1 eV or more lies 1.83 eV higher.", "Direct absorption that is under 1 per μm, but can still matter in a thick piece, begins at the least direct gap of 2.10 eV.", "Some polarisation reaches 1 per μm at 2.47 eV, but from 2.51 to 3.37 eV none does, and only at 3.72 eV do they all. The first polarisation lies at 8° from a and the last at 51° from a, 43° apart. In between, the strongest absorption falls back to 0.30 per μm, at 2.76 eV.", "Up to 9 eV, the mean ε₂, smoothed by 0.1 eV, has a peak of 7.5 at 7.3 eV.", "Light of 589 nm lies above the direct gap, so the index there is the real part of a complex one, which we haven't tested and which can change fast with the wavelength. The mean index rises by 0.0713 from 656 to 486 nm, for an Abbe number of 17.9, which doesn't count, since the crystal absorbs at or near those wavelengths.", "Sunlight (AM1.5G) offers 12.4 mA/cm² above the band gap of 2.10 eV, of which a film 500 nm thick on a mirror, with no reflection at its front, absorbs 2.7. With only the radiative loss of a perfect absorber with that gap, a film's efficiency would be 4.4%. That is as uncertain as the absorption near the edge.", "The shift exceeds the gap that it corrects, so the strength of the absorption near the edge is uncertain. Where that absorption is strong, the index is uncertain too, even at long wavelengths. In a magnet one shift for all transitions is crude, and those within an ion's own shell, which colour many such crystals, are missing. r²SCAN+rVV10 misplaces the f levels of Ce, so the transitions from or to them are unreliable.", "A weaker band lies below the main absorption, and the onset at 1 per μm may be either's.", "The remaining notes are on the crystal's structure and ground state.", "The magnetic order is undecided, since the lowest states are too close to rank with confidence.", "The gap depends on the order: in r²SCAN+rVV10 and on the same k-points, another state, with opposed spins and no net moment, has a gap that is 0.07 eV wider."]}, "run_times": {"this_property": ["HSE06 single point with band energies (8 atoms, 45 k-points, bands at 9 k-points, spin-polarised): 7.0 min on 16 vCPUs (Intel Xeon).", "r²SCAN+rVV10 single point with independent-particle optics, 2 runs (8 atoms, 144 k-points, spin-polarised): 48 s (1 k-point for the optics, 36 empty bands) and 3.3 min (67 empty bands, k·p interpolation between the k-points) on 16 vCPUs.", "Together these used 3.0 vCPU-hours."]}}